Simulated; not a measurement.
{"formula": "SrPoS3", "space_group": "Pna2_1", "property": "Bader charges", "method": {"name": "r²SCAN+rVV10, with Bader's analysis of the density", "program": "our DFT code", "known_error": "In our tests on over 100 crystals, our DFT code's and VASP's mean charges of an element differed by 0.01 e in the median, and by about 0.3 e at most, in perchlorates, where our DFT code's match a calculation with all the electrons."}, "notes": ["Sites are numbered by element in the order of the structure's list, and are given only where an element's atoms differ by 0.05 e or more.", "A Bader charge is not an oxidation state: in a salt it's usually smaller, and in an alloy it also counts how the atoms share the space.", "Our own script averages the atoms' charges, and gives any maximum of the density on a bond between two like atoms of a non-metal or metalloid to those atoms.", "The values leave out spin–orbit coupling.", "The remaining notes are on the crystal's structure and ground state.", "Nearly all the compounds of Po from which the hull is built are copies of like elements' compounds, so a missing competing phase is likelier than usual.", "The ground state's two gaps alone don't show whether spin–orbit coupling has inverted the bands.", "Without spin–orbit coupling, the gap in r²SCAN+rVV10 of a compound of Pb, Bi or Po can be far wider than the real one, as it is in PbTe and Bi₂Te₃.", "With spin–orbit coupling a gap in r²SCAN+rVV10 is usually too narrow, unless the bands are inverted, so it needn't be nearer the real one than the gap without."], "values": {"mean_charges_e": {"Sr": 1.57, "Po": 1.46, "S": -1.01}, "charges_of_unlike_sites_e": {"S1": -1.01, "S2": -0.99, "S3": -1.04}, "mean_basin_volumes_Å3": {"Sr": 19.2, "Po": 21.6, "S": 30.8}}, "structure": {"cell": {"a": 7.6, "b": 6.948, "c": 10.098}, "sites": [["Sr", "4a", 0.0948, 0.0365, 0], ["Po", "4a", 0.0246, 0.5221, 0.2286], ["S", "4a", 0.0485, 0.3599, 0.4957], ["S", "4a", 0.1807, 0.8216, 0.3084], ["S", "4a", 0.1983, 0.827, 0.6818]], "relaxed_in": "r²SCAN+rVV10", "starting_structure": "a guess, made by putting other elements into another crystal's structure, with its cell estimated from like compounds, by learned potentials and a fit to DFT's volumes"}, "ground_state": {"method": "r²SCAN+rVV10", "program": "our DFT code", "energy_above_hull_meV_per_atom": 0, "magnetic_order": "none"}, "run_times": {"this_property": ["Our DFT code, r²SCAN+rVV10 single point with Bader charges (20 atoms, 72 k-points): 13 s on 16 vCPUs (AMD EPYC)."]}}